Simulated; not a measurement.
{"formula": "Ca2CrTaO6", "space_group": "P2_1/c", "property": "electronic permittivity and Born charges", "method": {"name": "HSE06 perturbation theory, with the ions held, on the structure from r²SCAN+U (U = 1 eV on Cr), in its magnetic order", "program": "dft", "known_error": "In our tests of HSE06 on 15 magnetic insulators, beside four in which it gave no value or didn't finish, the electronic permittivity was typically 6% from the measured one, and no crystal's mean error was much over 10%, except in two compounds of Eu, whose values were 20 and 51% too high."}, "notes": ["The indices and the reflectance, at normal incidence, hold well below the gap and above the vibrations, and the polarisability is by Clausius and Mossotti's relation. A single permittivity is a mean over directions, and the single index and the reflectance follow from the mean electronic permittivity. The principal indices are listed lowest first, and the birefringence is their spread.", "Tensors have x along a and y in the plane of a and b, and a Born tensor is that of the atom at its site's listed position, with a row for each direction of the field. An element's sites are numbered in the structure's order.", "The structure's stability wasn't tested in HSE06.", "The values leave out spin–orbit coupling.", "The remaining notes are on the crystal's structure and ground state.", "In our tests on oxides, the gap in r²SCAN with a U missed measured ones by 0.5 eV on average, and was about as often too wide as too narrow.", "r²SCAN+U can choose the wrong magnetic order, or give one to a crystal that really has none."], "caution": "The crystal's structure or ground state is in some doubt; see the notes after the results.", "values": {"electronic_permittivity": 4.39, "refractive_index": 2.09, "principal_refractive_indices": [2.088, 2.097, 2.1], "birefringence": 0.012, "reflectance_below_the_gap": 0.125, "electronic_polarisability_Å3_per_formula_unit": 14.5, "electronic_permittivity_tensor": [[4.38, 0, 0.02], [0, 4.41, 0], [0.02, 0, 4.38]], "born_charges_e": [{"site": "Ca", "mean": 2.44, "tensor": [[2.48, 0.12, 0.05], [0.16, 2.43, 0.01], [-0.04, 0.07, 2.42]]}, {"site": "Cr", "mean": 3.8, "tensor": [[3.75, 0.24, -0.3], [-0.17, 3.84, 0.05], [0.27, 0.11, 3.79]]}, {"site": "Ta", "mean": 6.93, "tensor": [[6.93, 0.46, 0.62], [-0.29, 6.93, -0.06], [-0.43, -0.18, 6.93]]}, {"site": "O1", "mean": -2.59, "tensor": [[-3.16, 1.22, -0.17], [1.36, -2.9, 0.1], [-0.1, 0.02, -1.71]]}, {"site": "O2", "mean": -2.61, "tensor": [[-2.82, -1.35, -0.19], [-1.27, -3.29, -0.28], [-0.09, -0.18, -1.72]]}, {"site": "O3", "mean": -2.6, "tensor": [[-1.83, 0, 0.16], [0.1, -1.63, 0.06], [0.31, 0.14, -4.34]]}]}, "structure": {"cell": {"a": 5.406, "b": 5.517, "c": 9.393, "beta": 124.93}, "sites": [["Ca", "4e", 0.2383, 0.0454, 0.7486], ["Cr", "2a", 0, 0, 0], ["Ta", "2d", 0.5, 0, 0.5], ["O", "4e", 0.1639, 0.2067, 0.4574], ["O", "4e", 0.2495, 0.7088, 0.455], ["O", "4e", 0.3343, 0.0235, 0.2503]], "relaxed_in": "r²SCAN+U (U = 1 eV on Cr)", "starting_structure": "a calculated one from the Materials Project"}, "ground_state": {"method": "r²SCAN+U", "program": "dft", "energy_above_hull_meV_per_atom": 0, "magnetic_order": "antiferromagnetic"}, "notes_on_the_results": {"notes": ["The remaining notes are on the crystal's structure and ground state.", "Learned potentials relaxed some other structures of this formula and put them higher, and DFT didn't calculate them, so one may still be lower."]}, "run_times": {"this_property": ["HSE06 single point (20 atoms, 24 k-points, spin-polarised): 32 s on 16 vCPUs (AMD EPYC).", "HSE06 DFPT permittivity and Born charges with their ground state (20 atoms, 24 k-points, further k-points of its own for the field's response, spin-polarised): 8.0 min on 32 vCPUs (AMD EPYC).", "Together these used 4.4 vCPU-hours."]}}